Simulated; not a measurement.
{"conductor": "TiSi2 (C54)", "space_group": "Fddd (70)", "shape": "a free-standing wire along [001]", "atoms_in_the_bare_cut's_repeat": "Ti26Si52", "nominal_diameter_nm_at_r²SCAN's_lattice": 1.28, "series": ["The wires of TiSi2 (C54) along [001]", "Conductors' bare wires of about 1.25 nm in diameter"], "about": "The ballistic conductance counts the channels that are open along the current, with the atoms at rest. It's the most that this perfect periodic structure could pass, with ideal contacts, and isn't a resistivity: a real line conducts far less once it's longer than a mean free path, and roughness can scatter its surface's states most.", "method": "Plane-wave PAW DFT in VASP, in r²SCAN, PBEsol and RPBE, at 450 eV, with the datasets Si and Ti_pv, about 11 Å of vacuum and no dipole correction. The structure is r²SCAN's, and in PBEsol and RPBE it's scaled evenly to that method's own bulk volume, without being relaxed again. The self-consistent run, which gives the work function, has a Gaussian smearing of 0.06 eV, and k-points that span 60 Å or more. In its fixed potential we took the bands and their slopes at 24 k-points in r²SCAN, on a mesh that is 3 times as fine near the Fermi level. Our own script then continued each level linearly across its cell of that mesh, found the chemical potential at 300 K, and averaged the number of open channels over the electrons' energies. The bulk's values are calculated likewise, along the same direction. The nominal diameter and cross-section are those of a cylinder that holds the conductor's atoms at the bulk's mean volume for an atom. The excess energy is at 0 K, over as much of the bulk crystal as its atoms make. 1 fΩ m² is 10⁻¹⁵ Ω m², and one quantum is 77.5 µS.", "structure_found_by": "Of the round cuts of about this diameter through the crystal, we took the one that breaks the fewest bonds for its girth and keeps near the formula, by a count of bonds and not by DFT. It keeps r²SCAN's bulk lattice along its axis, in the shortest repeat. PBEsol relaxed all its atoms, both as cut and from a shaken start with no symmetry. The shaken one ended no lower, to within 19 meV, so r²SCAN then relaxed the other. Longer repeats and other packings weren't searched, so it needn't be the lowest form, and a real wire might reconstruct or break up. r²SCAN's relaxation has 0.1 eV of smearing, and k-points that span 40 Å or more. With those it also tried a start with parallel moments and one with mixed signs. The cell is 0.046 eV lower with moments, so it was relaxed again with them, and the other methods start from those. Each method's final run also started from larger moments, whose state is taken, with no further relaxation, if it's over 3 meV lower. Another magnetic order may be lower still.", "tests": "Our sums gave free electrons' exact conductance within 1% in one, two and three dimensions, but they can miscount at a node or a small gap, usually upwards, unless the mesh there is very fine. Several metals' bulk conductances are within about 1% of those that a second code, our DFT code, gave by another method, and CoSi's and CuAl2's within 3%. A finer mesh moved most tested bulks' by at most about 1%. In six wires, of Cu, Ru, Mo, NiAl, CoSi and NbAs, a cutoff of 600 eV, 5 Å more vacuum or denser k-points in the self-consistent run moved r²SCAN's conductance by at most 1.3%, its excess energy by 0.2% and its work function by 0.09 eV (2%). Two other settings matter more. ", "lab_check": "The conductance hasn't been checked against measurements. The work functions missed our check, on 24 clean faces of ten elements, in films of 1.5 nm or more, against Derry, Kern and Worth's recommended values (as arXiv:1902.07811 quotes them). On average r²SCAN's were 0.28 eV (5.9%) off, PBEsol's 0.20 eV (4.2%) and RPBE's 0.41 eV (8.7%), mostly too low, where our mark was 5%. Their changes between faces were 38 to 43% off, against a mark of 35%, though about 89% had the right sign.", "doubts": ["Some of these results are doubtful; see the notes after them."], "results": {"r²SCAN": {"ballistic_conductance_along": {"[001]": {"in_quanta_of_2e2_over_h": 1.21, "per_area_of_the_cross_section_per_fOhm_m2": 0.0733, "the_bulk's_per_fOhm_m2": 0.535, "over_the_bulk's": 0.137, "quanta_with_the_chemical_potential_shifted_by_eV": {"-0.2": 1.77, "-0.1": 1.63, "+0.1": 1.62, "+0.2": 2.59}, "percent_in_the_up_spin": 46, "conductivity_over_the_bulk's_if_all_states_had_one_lifetime": 0.0219}}, "density_of_states_at_the_chemical_potential_per_eV_and_atom_of_the_conductor": 0.245, "the_bulk's_density_of_states": 0.356, "work_function_eV": 3.85, "excess_energy_eV_per_atom": 0.542, "excess_energy_per_nominal_surface_J_m2": 1.98, "moments_in_the_atoms'_spheres_muB": {"least": -0.64, "most": 0.62, "sum": 0.64}}, "PBEsol": {"lengths_scaled_by": 0.9958, "ballistic_conductance_along": {"[001]": {"in_quanta_of_2e2_over_h": 1.22, "per_area_of_the_cross_section_per_fOhm_m2": 0.0745, "the_bulk's_per_fOhm_m2": 0.539, "over_the_bulk's": 0.138, "quanta_with_the_chemical_potential_shifted_by_eV": {"-0.2": 2.04, "-0.1": 1.62, "+0.1": 1.92, "+0.2": 2.29}, "percent_in_the_up_spin": 49, "conductivity_over_the_bulk's_if_all_states_had_one_lifetime": 0.0183}}, "density_of_states_at_the_chemical_potential_per_eV_and_atom_of_the_conductor": 0.389, "the_bulk's_density_of_states": 0.38, "work_function_eV": 3.87, "excess_energy_eV_per_atom": 0.601, "excess_energy_per_nominal_surface_J_m2": 2.22, "moments_in_the_atoms'_spheres_muB": {"least": -0.02, "most": 0.1, "sum": 0.08}}, "RPBE": {"lengths_scaled_by": 1.0101, "ballistic_conductance_along": {"[001]": {"in_quanta_of_2e2_over_h": 1.46, "per_area_of_the_cross_section_per_fOhm_m2": 0.0869, "the_bulk's_per_fOhm_m2": 0.528, "over_the_bulk's": 0.165, "quanta_with_the_chemical_potential_shifted_by_eV": {"-0.2": 2.14, "-0.1": 2.07, "+0.1": 1.77, "+0.2": 2.27}, "percent_in_the_up_spin": 49, "conductivity_over_the_bulk's_if_all_states_had_one_lifetime": 0.0242}}, "density_of_states_at_the_chemical_potential_per_eV_and_atom_of_the_conductor": 0.367, "the_bulk's_density_of_states": 0.397, "work_function_eV": 3.74, "excess_energy_eV_per_atom": 0.483, "excess_energy_per_nominal_surface_J_m2": 1.73, "moments_in_the_atoms'_spheres_muB": {"least": -0.38, "most": 0.34, "sum": 0.06}}}, "agreement_on_the_conductance_per_area": {"[001]": {"range_across_methods_as_percent_of_their_mean": 17, "it_is": "below the bulk's in every method"}}, "inside_the_wire": {"about": "In r²SCAN. The shares of the conductance along [001] weigh each state by its projections on the atoms' spheres, which favour d orbitals.", "a_bond_joins_atoms_of_the_ideal_cut_within_A": 3.06, "percent_of_the_bulk's_bonds_lost": 21, "mean_change_in_a_bond's_length_percent": -0.1, "widest_distance_across_between_nuclei_A": 12.4, "percent_of_atoms_that_lost_a_bond": 64, "percent_of_the_conductance_on_those": 75}, "structure_in_r²SCAN": {"repeat_A": [[8.5245, 0.0, 0.0]], "currents'_directions": {"[001]": [1.0, 0.0, 0.0]}, "atoms_A": [["Si", 0.003, 6.571, 10.196], ["Ti", 4.257, 5.437, 10.844], ["Si", 2.101, 5.429, 9.494], ["Si", 6.433, 6.624, 11.511], ["Ti", 6.39, 6.625, 8.811], ["Si", 6.398, 4.174, 10.214], ["Ti", 2.132, 7.849, 10.817], ["Si", 2.112, 5.431, 12.234], ["Si", 0.001, 4.279, 11.525], ["Si", 4.254, 7.907, 9.383], ["Si", 4.201, 5.443, 8.147], ["Ti", -0.009, 4.197, 8.763], ["Si", 4.329, 7.853, 12.168], ["Ti", 0.005, 6.62, 13.001], ["Si", 2.101, 7.789, 8.096], ["Ti", 2.164, 3.025, 10.922], ["Si", 4.27, 3.091, 9.441], ["Si", -0.043, 6.685, 7.357], ["Si", 6.382, 8.92, 10.236], ["Ti", 6.395, 4.262, 12.91], ["Si", 4.195, 5.527, 13.524], ["Si", -0.008, 9.051, 11.482], ["Si", 6.275, 4.474, 7.429], ["Ti", -0.048, 8.905, 8.825], ["Si", 4.381, 3.015, 12.221], ["Ti", 2.095, 5.447, 6.769], ["Si", 2.157, 3.125, 8.045], ["Si", 2.225, 7.982, 13.398], ["Ti", 6.474, 8.978, 12.958], ["Si", 6.256, 6.513, 14.137], ["Ti", 4.192, 7.808, 6.743], ["Si", -0.017, 1.903, 10.226], ["Si", 6.47, 1.743, 11.559], ["Si", 6.369, 9.019, 7.482], ["Ti", 4.281, 10.162, 10.715], ["Si", 2.18, 3.349, 13.702], ["Si", 0.045, 4.101, 14.31], ["Si", 6.337, 6.536, 6.072], ["Ti", 6.436, 1.94, 8.774], ["Si", 2.108, 10.286, 9.242], ["Si", 0.124, 4.269, 5.785], ["Ti", 4.34, 2.98, 6.804], ["Si", 2.161, 10.152, 12.178], ["Ti", 2.049, 5.66, 14.956], ["Si", 4.307, 10.333, 7.961], ["Ti", 0.158, 1.905, 12.884], ["Si", 0.193, 1.558, 7.678], ["Si", 0.068, 9.228, 14.332], ["Ti", 4.304, 7.903, 14.904], ["Si", 4.043, 5.196, 5.209], ["Si", -0.063, 8.931, 6.14], ["Ti", 4.228, 0.784, 10.804], ["Si", 2.316, 0.925, 9.201], ["Si", 2.047, 7.764, 5.392], ["Si", -0.307, 6.277, 15.81], ["Si", 4.374, 10.353, 13.385], ["Si", 0.158, 11.261, 10.238], ["Ti", 4.425, 3.254, 14.938], ["Si", 6.503, 4.502, 15.74], ["Ti", 2.104, 10.074, 6.674], ["Si", 1.554, 0.267, 11.329], ["Si", 6.12, 11.399, 11.906], ["Ti", 6.468, 11.264, 9.012], ["Si", 6.865, 2.358, 14.702], ["Ti", -0.014, 6.603, 4.714], ["Si", 4.411, 0.537, 8.126], ["Si", 2.243, 3.127, 5.26], ["Ti", 6.354, 4.41, 4.76], ["Si", 6.911, 2.496, 6.285], ["Ti", -0.07, 11.294, 12.814], ["Si", 4.328, 5.546, 16.069], ["Si", 2.876, 1.2, 13.029], ["Si", 6.797, 8.258, 15.644], ["Si", 0.201, 11.33, 7.778], ["Ti", 2.261, 10.357, 14.676], ["Si", 1.798, 8.105, 15.736], ["Si", 1.918, 5.175, 4.052], ["Ti", 2.375, 0.94, 6.639]], "their_moments_muB": [0.0, 0.0, 0.0, 0.0, 0.0, 0.0, -0.01, 0.0, 0.0, 0.0, 0.0, 0.05, 0.0, 0.02, 0.0, -0.03, 0.0, 0.0, 0.0, -0.02, 0.0, 0.0, 0.0, 0.01, 0.0, -0.02, 0.0, 0.01, 0.04, 0.0, 0.01, 0.0, 0.0, 0.0, 0.0, 0.0, 0.0, 0.01, 0.07, -0.01, 0.0, 0.05, 0.01, 0.02, -0.01, 0.04, -0.02, 0.02, -0.02, 0.0, 0.0, 0.06, -0.01, 0.0, 0.0, 0.0, 0.01, 0.27, 0.0, 0.22, 0.0, 0.02, 0.05, 0.0, 0.0, -0.01, -0.01, 0.0, 0.0, -0.63, 0.01, 0.0, 0.0, 0.0, -0.32, 0.01, 0.0, 0.64]}, "notes_on_the_results": {"doubts": ["An atom moved by 1.6 Å from the ideal cut, so this has partly rebuilt itself, and may no longer have the named faces or the crystal's packing.", "It has moments in r²SCAN, unlike the bulk in these runs. r²SCAN tends to overestimate a metal's moments, so they may be too large or spurious.", "The methods differ by over half on the largest moment, which is part of their spread.", "In PBEsol the conductance changes by over half within 0.1 eV of the chemical potential, so a small error in the levels would move it much."]}, "run_times": ["r²SCAN relaxation of a bulk crystal, in VASP, 2 runs (6 atoms): 101 to 345 s each on 16 vCPUs (AMD EPYC).", "r²SCAN bands of a bulk crystal, in VASP (6 atoms): 865 s on 32 vCPUs (AMD EPYC).", "PBEsol relaxation of a bulk crystal, in VASP, 2 runs (6 atoms): 52 to 232 s each on 16 vCPUs (AMD EPYC).", "PBEsol bands of a bulk crystal, in VASP (6 atoms): 338 s on 32 vCPUs (Intel Xeon).", "RPBE relaxation of a bulk crystal, in VASP, 2 runs (6 atoms): 48 to 154 s each on 16 vCPUs (AMD EPYC).", "RPBE bands of a bulk crystal, in VASP (6 atoms): 447 s on 32 vCPUs (AMD EPYC).", "PBEsol relaxation of a wire, in VASP, 2 runs (78 atoms): 9,257 to 18,363 s each on 32 vCPUs (AMD EPYC, Intel Xeon).", "r²SCAN relaxation of a wire, in VASP, which ended unfinished, 2 runs (78 atoms): 9,407 to 27,659 s each on 32 vCPUs (AMD EPYC).", "r²SCAN relaxation of a wire, in VASP, 2 runs (78 atoms): 5,674 to 7,164 s each on 32 vCPUs (AMD EPYC).", "r²SCAN single point of a wire, in VASP, 3 runs (78 atoms): 2,736 to 9,226 s each on 32 vCPUs (AMD EPYC, Intel Xeon).", "r²SCAN bands of a wire, in VASP (78 atoms): 17,151 s on 32 vCPUs (AMD EPYC).", "r²SCAN single point of a bulk crystal, in VASP (6 atoms): 246 s on 16 vCPUs (AMD EPYC).", "PBEsol bands of a wire, in VASP (78 atoms): 15,080 s on 32 vCPUs (Intel Xeon).", "PBEsol single point of a wire, in VASP (78 atoms): 2,152 s on 32 vCPUs (AMD EPYC).", "PBEsol single point of a bulk crystal, in VASP (6 atoms): 88 s on 16 vCPUs (Intel Xeon).", "RPBE bands of a wire, in VASP (78 atoms): 19,006 s on 32 vCPUs (AMD EPYC).", "RPBE single point of a wire, in VASP (78 atoms): 3,575 s on 32 vCPUs (AMD EPYC).", "RPBE single point of a bulk crystal, in VASP (6 atoms): 115 s on 16 vCPUs (AMD EPYC)."]}